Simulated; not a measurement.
{"formula": "FrAlF4·2H2O", "space_group": "C2/c", "property": "refractive index and optical absorption", "method": {"name": "r²SCAN by independent particles, moved to HSE06's gap, without excitons, local fields, phonons or spin–orbit coupling", "program": "dft", "known_error": "In our tests on 54 crystals with direct gaps over 1.2 eV, it missed the refractive index measured below the gap by 3% on average, while Abbe numbers were about a quarter too high, and absorption near the edge was often only half the measured."}, "notes": ["The onsets share the error of HSE06's gap. In our tests on 19 crystals other than halides to which it gave over 6 eV, HSE06 missed the measured gap, mostly an edge of absorption, by 0.65 eV on average, and was usually too narrow.", "The remaining notes are on the crystal's structure and ground state.", "Nearly all the compounds of Fr from which the hull is built are copies of like elements' compounds, so a missing competing phase is likelier than usual.", "The gap in r²SCAN is typically 20 to 30% too narrow, by our tests."], "structure": {"cell": {"a": 11.437, "b": 6.852, "c": 8.857, "beta": 123.1}, "sites": [["Fr", "4e", 0, 0.2277, 0.25], ["Al", "4c", 0.25, 0.25, 0], ["O", "8f", 0.1449, 0.3391, 0.753], ["H", "8f", 0.0567, 0.2729, 0.6645], ["H", "8f", 0.1827, 0.4075, 0.6901], ["F", "8f", 0.0904, 0.1686, 0.9709], ["F", "8f", 0.2274, 0.4875, 0.0701]], "relaxed_in": "r²SCAN", "starting_structure": "a guess, made by putting other elements into another crystal's structure, with its cell estimated from like compounds, by learned potentials and a fit to DFT's volumes"}, "values": {"refractive_index_at_long_wavelengths": 1.46, "electronic_permittivity": 2.13, "refractive_index_at_589_nm": 1.47, "refractive_index_at_589_nm_by_polarisation": {"along b": 1.46, "nearly perpendicular to the ab plane": 1.47, "at 9° from a": 1.47}, "birefringence_at_long_wavelengths": 0.016, "birefringence_at_589_nm": 0.016, "abbe_number": 100, "onset_of_direct_absorption_at_1_per_μm_eV": 8.8, "onset_above_band_gap_eV": 0.55, "onset_of_direct_absorption_at_10_per_μm_eV": 9.42, "direct_absorption_at_589_nm_per_μm": 0, "efficiency_of_an_ideal_solar_cell_0.5_μm_thick_by_direct_absorption_percent": 0.0}, "ground_state": {"method": "r²SCAN", "program": "dft", "energy_above_hull_meV_per_atom": 0, "magnetic_order": "none"}, "notes_on_the_results": {"notes": ["Every transition is moved up by 1.29 eV, which makes the least direct gap 8.31 eV, as in HSE06. The band gap in HSE06 is 8.26 eV, and without phonons nothing is absorbed between the two.", "The transition across r²SCAN's least direct gap, at Γ, is forbidden or nearly so: its Kane energy 2|p|²/m is under 0.01 eV. The first transition at that point whose mean Kane energy is 1 eV or more lies 0.49 eV higher.", "Direct absorption that is under 1 per μm, but can still matter in a thick piece, begins at the least direct gap of 8.31 eV.", "Some polarisation reaches 1 per μm at 8.71 eV, and at 8.91 eV all of them do, a spread of 0.20 eV. The first polarisation lies at 7° from a and the last at 15° from c, 79° apart.", "Up to 15 eV, the mean ε₂, smoothed by 0.1 eV, has a peak of 2.7 at 14.6 eV.", "Spin–orbit coupling, which is left out, narrows the band gap by 0.11 eV, but hardly changes the least direct one."]}, "run_times": {"this_property": ["HSE06 single point with band energies (24 atoms, 18 k-points, bands at 4 k-points): 13 s on 16 vCPUs (AMD EPYC).", "r²SCAN single point with independent-particle optics, 2 runs (24 atoms, 60 k-points): 42 s (1 k-point for the optics, 50 empty bands) and 11 min (75 empty bands, k·p interpolation between the k-points) on 4 vCPUs (Intel Xeon).", "Together these used 51 vCPU-minutes."]}}